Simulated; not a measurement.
{"formula": "CrAu14Sn", "space_group": "Amm2", "property": "Mössbauer parameters", "of": {"nucleus": "197Au"}, "method": {"name": "r²SCAN", "program": "dft", "known_error": "Those of linear gold(I) were 11 to 38% too small, and those of square-planar gold(III) up to 1.9 mm/s off, most of all where the measured one is near zero. These runs use the DFT code's usual PAW data, as the ground state did."}, "notes": ["The hyperfine field rests on the calculated magnetic order, leaves out its orbital and dipolar parts, which can be as large, and isn't given as a value. It has hardly been tested at this nucleus, and may be several times off.", "Spin–orbit coupling is left out, which can move the gradients at and beside Au and Sn. In our tests it moved some heavy elements' by next to nothing, and Bi's in Bi₂Se₃ by over half.", "The gradients are those of the magnetic state, whose order, uneven filling of the orbitals or slight distortion can give a site a gradient or an asymmetry that the structure's symmetry forbids.", "A range runs over a site's atoms, which the magnetic state makes differ.", "The remaining notes are on the crystal's structure and ground state.", "r²SCAN puts the magnetic metals Cr, Fe and Co too low in energy beside many of their compounds, so one that has been made can seem unstable, most of all where that element is among its competing phases.", "A non-collinear magnetic order, of which none was calculated, may be lower.", "r²SCAN can give a metal moments that are too large, or that the real one lacks, and can choose the wrong order."], "caution": "Some of these results are doubtful; see the notes after them.", "structure": {"cell": {"a": 9.611, "b": 5.875, "c": 10.054}, "sites": [["Cr", "2a", 0, 0, 0], ["Au", "2b", 0.5, 0, 0.1562], ["Au", "2b", 0.5, 0, 0.6571], ["Au", "4c", 0.2471, 0, 0.8284], ["Au", "4c", 0.2544, 0, 0.326], ["Au", "4d", 0, 0.248, 0.251], ["Au", "4e", 0.5, 0.2489, 0.9073], ["Au", "8f", 0.2486, 0.2469, 0.0765], ["Sn", "2a", 0, 0, 0.5012]], "relaxed_in": "r²SCAN", "starting_structure": "a calculated one from the Alexandria database"}, "values": {"sites": {"Au1": {"isomer_shift_mm_per_s": null, "quadrupole_splitting_mm_per_s": -0.13, "contact_hyperfine_field_T": null}, "Au2": {"isomer_shift_mm_per_s": null, "quadrupole_splitting_mm_per_s": 0.34, "Vzz_1e21_V_per_m2": 3.17, "asymmetry": 0.2, "Vzz_axis": "along a", "contact_hyperfine_field_T": null}, "Au3": {"isomer_shift_mm_per_s": null, "quadrupole_splitting_mm_per_s": 0.24, "contact_hyperfine_field_T": null}, "Au4": {"isomer_shift_mm_per_s": null, "quadrupole_splitting_mm_per_s": 0.57, "Vzz_1e21_V_per_m2": 5.13, "asymmetry": 0.51, "Vzz_axis": "along its bonds to Au and Sn", "contact_hyperfine_field_T": null}, "Au5": {"isomer_shift_mm_per_s": null, "quadrupole_splitting_mm_per_s": {"from": 0.86, "to": 0.91}, "Vzz_1e21_V_per_m2": {"from": 8.0, "to": 8.55}, "asymmetry": {"from": 0.05, "to": 0.23}, "contact_hyperfine_field_T": null}, "Au6": {"isomer_shift_mm_per_s": null, "quadrupole_splitting_mm_per_s": {"from": -0.11, "to": 0.07}, "contact_hyperfine_field_T": null}, "Au7": {"isomer_shift_mm_per_s": null, "quadrupole_splitting_mm_per_s": 0.48, "Vzz_1e21_V_per_m2": 4.25, "asymmetry": {"from": 0.44, "to": 0.69}, "contact_hyperfine_field_T": null}}}, "ground_state": {"method": "r²SCAN", "program": "dft", "energy_above_hull_meV_per_atom": 37, "magnetic_order": "antiferromagnetic"}, "notes_on_the_results": {"notes": ["The parameters are for atoms at rest. Velocities are for the γ ray of 77.3 keV. The splitting has the sign of eQVzz, for the ground level's tabulated quadrupole moment Q of +547 mb (Stone, IAEA, INDC(NDS)-0833, 2021). A site's number counts its element's sites in the structure's order.", "At Au1 the isomer shift comes out as −0.65 mm/s.", "At Au1, a coarser mesh of k-points changes the quadrupole splitting by 0.04 mm/s.", "So its gradient, in 10²¹ V/m², isn't given as a value: Vzz = −1.26 at 14° to its shortest bond (to Au) and η = 0.02.", "At Au1 the calculation gives a contact hyperfine field of zero.", "At Au2 the isomer shift comes out as −0.70 mm/s.", "At Au2, a coarser mesh of k-points changes the quadrupole splitting by 0.03 mm/s.", "At Au2 the calculation gives a contact hyperfine field of zero.", "At Au3 the isomer shift comes out as −0.65 mm/s.", "At Au3, a coarser mesh of k-points changes the quadrupole splitting by 0.09 mm/s.", "So its gradient, in 10²¹ V/m², isn't given as a value: Vzz = +2.26 along its bonds to Au and Cr and η = 0.16.", "At Au3 the calculation gives a contact hyperfine field of size 29.2 T.", "At Au4 the isomer shift comes out as −1.02 mm/s.", "At Au4, a coarser mesh of k-points changes the quadrupole splitting by 0.04 mm/s.", "At Au4 the calculation gives a contact hyperfine field of size 5.2 T.", "At Au5 the isomer shift comes out as +0.61 mm/s.", "At Au5, a coarser mesh of k-points changes the quadrupole splitting by 0.08 mm/s.", "At Au5 the calculation gives a contact hyperfine field of size 11.1 to 55.0 T.", "At Au6 the isomer shift comes out as −0.98 mm/s.", "At Au6, a coarser mesh of k-points changes the quadrupole splitting by 0.04 mm/s.", "So its gradient, in 10²¹ V/m², isn't given as a value: Vzz = −1.05 to +0.66 and η = 0.05 to 0.52.", "At Au6 the calculation gives a contact hyperfine field of zero.", "At Au7 the isomer shift comes out as −0.13 to −0.11 mm/s.", "At Au7, a coarser mesh of k-points changes the quadrupole splitting by 0.03 mm/s.", "At Au7 the calculation gives a contact hyperfine field of size 32.5 to 34.8 T.", "By Löwdin's projections in the DFT code, Au4's d orbitals hold 9.77 electrons, and dxy + dx²−y² − (dxz + dyz)/2 − dz² is +0.02, with z along the axis of Vzz; Au5's d orbitals hold 9.73 electrons, and dxy + dx²−y² − (dxz + dyz)/2 − dz² is +0.05, with z along the axis of Vzz; Au7's d orbitals hold 9.75 electrons, and dxy + dx²−y² − (dxz + dyz)/2 − dz² is +0.03, with z along the axis of Vzz. These counts move charge from anions to cations, so they compare only between sites with like neighbours, and to about 0.03 electron. A positive imbalance makes Vzz more positive, but uneven p orbitals, which aren't counted, often outweigh it.", "The isomer shift is against a source in Pt, from the density at the nucleus by a straight line that is fitted to the measured shifts of 12 sites. It misses those by nearly a fifth of their range, so the shift isn't given as a value.", "The remaining notes are on the crystal's structure and ground state.", "In its magnetic order, a distortion strains the crystal by up to 0.4% and shifts atoms by up to 0.01 Å, which is averaged out in the structure that is given."]}, "run_times": {"this_property": ["r²SCAN single point with electric field gradients (32 atoms, 192 k-points, spin-polarised): 10 min on 16 vCPUs (Intel Xeon).", "r²SCAN single point with electric field gradients on a coarser k-mesh as a check (32 atoms, 96 k-points, spin-polarised): 6.1 min on 16 vCPUs (Intel Xeon).", "r²SCAN single point (32 atoms, 384 k-points, spin-polarised): 22 min on 32 vCPUs (Intel Xeon).", "Together these used 16 vCPU-hours."]}}